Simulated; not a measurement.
{"material": "amorphous Si₀.₈Al₀.₂N₁.₂₇ on 4H-SiC", "family": "amorphous insulators on GaN and silicon carbide", "design": {"channel": "4H-SiC", "host": "Si", "guest": "Al", "share": 0.2, "nitrogen": 1}, "what": "one periodic stack of amorphous Si₀.₈Al₀.₂N₁.₂₇ and 4H-SiC(0001), with two interfaces", "formula": "Al12C120H24N84Si168", "method": "Quenched from the melt with the learned potential PET-MAD, and partly relaxed in r²SCAN with the channel's inner planes held. The barriers use this stack's line-up, HSE06 edges for the channel, and dielectric-dependent PBE0 edges for the vibrating glass. The channel is two mirrored halves, whose backs are capped with hydrogen and face each other across a gap.", "check_against_measurements": {"summary": "Barriers for holes were compared with 18 photoemission values from three groups, mostly of simple oxides on GaN. A change of insulator within one group's values was 0.63 eV off, against 1.03 eV for predicting no change, but among the metal oxides alone it was hardly better than predicting no change. Barriers for electrons failed the same check (1.6 eV off, no better than no change), and oxynitrides, the interface's own dipole and the other properties are unchecked.", "properties": {"barrier for holes": {"bar": "missed, with an error in a change of 0.63 eV, where 0.5 was allowed and predicting no change gives 1.03", "least_change_taken_as_resolved": "0.65 eV"}}, "failed": {"barrier for electrons": "an error in a change of 1.63 eV, against a bar of 0.50 and 1.60 for predicting no change"}}, "known_limit": "Against 12 measured cases on GaN and SiC, ten of this method's conduction edges were within about 0.8 eV, as often high as low. MgO's was about 3 eV too low, and that of an oxide of Al and Ti 1.5 eV too high. So a change in the barrier for electrons between insulators was no better than predicting none.", "caveats": ["By our own rule, a cell is partly crystallised if its cations' strongest Bragg peak is over half a perfect crystal's. Glassy ones have 0.15 to 0.4 of it, and some lie between.", "The hybrid's gaps of these glasses can miss those of real films by about 2 eV either way. Silica's is 9.9 eV against a measured 8.9 (Afanas'ev and Stesmans, 2000), and MgO's barriers on GaN are 2.3 eV for holes and 0.1 for electrons, against a measured 1.2 and 2.8 (Supardan and colleagues, 2019)."], "quench_ps": 13.8, "partly_crystallised": false, "strongest_bragg_peak_of_the_cations": 0.216, "barriers_ev": {"electrons": 1.456, "holes": 0.31}, "r2scan_gap_at_one_k_point_ev": 1.965, "largest_force_left_ev_angstrom": 0.036, "structure_from_learned_potential": {"lattice_angstrom": [[9.228, 5.328, 0.0], [-9.228, 5.328, 0.0], [0.0, 0.0, 46.951]], "sites_fractional": [["Si", 0.0015, 0.4989, 0.5821], ["Si", 0.1672, 0.8308, 0.5845], ["Si", 0.9963, 0.9996, 0.5838], ["Si", 0.1601, 0.3306, 0.5823], ["Si", 0.3365, 0.6664, 0.5833], ["Si", 0.3238, 0.1609, 0.5836], ["Si", 0.4933, 0.4929, 0.5853], ["Si", 0.6657, 0.8328, 0.5838], ["Si", 0.4977, 0.9947, 0.5831], ["Si", 0.6562, 0.3248, 0.5842], ["Si", 0.8307, 0.6648, 0.5859], ["Si", 0.8272, 0.1676, 0.5826], ["C", 0.168, 0.6651, 0.5697], ["C", 0.3314, 0.9983, 0.5708], ["C", 0.1608, 0.164, 0.5699], ["C", 0.3297, 0.496, 0.5705], ["C", 0.4995, 0.831, 0.5695], ["C", 0.494, 0.3297, 0.5705], ["C", 0.6626, 0.662, 0.572], ["C", 0.8307, 0.9999, 0.5704], ["C", 0.661, 0.1637, 0.5693], ["C", 0.8288, 0.4965, 0.5722], ["C", 0.9969, 0.8315, 0.5712], ["C", 0.9962, 0.3307, 0.5692], ["Si", 0.1673, 0.6667, 0.5299], ["Si", 0.333, 0.9998, 0.5304], ["Si", 0.1655, 0.166, 0.5297], ["Si", 0.3329, 0.4993, 0.5301], ["Si", 0.5, 0.833, 0.5297], ["Si", 0.4991, 0.3328, 0.5303], ["Si", 0.666, 0.6655, 0.5308], ["Si", 0.8328, 0.9998, 0.5301], ["Si", 0.6655, 0.1663, 0.5297], ["Si", 0.8321, 0.4998, 0.5307], ["Si", 0.9991, 0.8327, 0.5307], ["Si", 0.9996, 0.333, 0.5294], ["C", 0.1667, 0.5, 0.5168], ["C", 0.3333, 0.8333, 0.5168], ["C", 0.1667, 1.0, 0.5168], ["C", 0.3333, 0.3333, 0.5168], ["C", 0.5, 0.6667, 0.5168], ["C", 0.5, 0.1667, 0.5168], ["C", 0.6667, 0.5, 0.5168], ["C", 0.8333, 0.8333, 0.5168], ["C", 0.6667, 1.0, 0.5168], ["C", 0.8333, 0.3333, 0.5168], ["C", 0.0, 0.6667, 0.5168], ["C", 0.0, 0.1667, 0.5168], ["Si", 0.1667, 0.5, 0.4764], ["Si", 0.3333, 0.8333, 0.4764], ["Si", 0.1667, 1.0, 0.4764], ["Si", 0.3333, 0.3333, 0.4764], ["Si", 0.5, 0.6667, 0.4764], ["Si", 0.5, 0.1667, 0.4764], ["Si", 0.6667, 0.5, 0.4764], ["Si", 0.8333, 0.8333, 0.4764], ["Si", 0.6667, 1.0, 0.4764], ["Si", 0.8333, 0.3333, 0.4764], ["Si", 0.0, 0.6667, 0.4764], ["Si", 0.0, 0.1667, 0.4764], ["C", 0.1667, 0.6667, 0.463], ["C", 0.3333, 0.0, 0.463], ["C", 0.1667, 0.1667, 0.463], ["C", 0.3333, 0.5, 0.463], ["C", 0.5, 0.8333, 0.463], ["C", 0.5, 0.3333, 0.463], ["C", 0.6667, 0.6667, 0.463], ["C", 0.8333, 0.0, 0.463], ["C", 0.6667, 0.1667, 0.463], ["C", 0.8333, 0.5, 0.463], ["C", 0.0, 0.8333, 0.463], ["C", 0.0, 0.3333, 0.463], ["Si", 0.1667, 0.6667, 0.4228], ["Si", 0.3333, 0.0, 0.4228], ["Si", 0.1667, 0.1667, 0.4228], ["Si", 0.3333, 0.5, 0.4228], ["Si", 0.5, 0.8333, 0.4228], ["Si", 0.5, 0.3333, 0.4228], ["Si", 0.6667, 0.6667, 0.4228], ["Si", 0.8333, 0.0, 0.4228], ["Si", 0.6667, 0.1667, 0.4228], ["Si", 0.8333, 0.5, 0.4228], ["Si", 0.0, 0.8333, 0.4228], ["Si", 0.0, 0.3333, 0.4228], ["C", 1.0, 0.5, 0.4095], ["C", 0.1667, 0.8333, 0.4095], ["C", 0.0, 0.0, 0.4095], ["C", 0.1667, 0.3333, 0.4095], ["C", 0.3333, 0.6667, 0.4095], ["C", 0.3333, 0.1667, 0.4095], ["C", 0.5, 0.5, 0.4095], ["C", 0.6667, 0.8333, 0.4095], ["C", 0.5, 1.0, 0.4095], ["C", 0.6667, 0.3333, 0.4095], ["C", 0.8333, 0.6667, 0.4095], ["C", 0.8333, 0.1667, 0.4095], ["Si", 1.0, 0.5, 0.3692], ["Si", 0.1667, 0.8333, 0.3692], ["Si", 0.0, 0.0, 0.3692], ["Si", 0.1667, 0.3333, 0.3692], ["Si", 0.3333, 0.6667, 0.3692], ["Si", 0.3333, 0.1667, 0.3692], ["Si", 0.5, 0.5, 0.3692], ["Si", 0.6667, 0.8333, 0.3692], ["Si", 0.5, 1.0, 0.3692], ["Si", 0.6667, 0.3333, 0.3692], ["Si", 0.8333, 0.6667, 0.3692], ["Si", 0.8333, 0.1667, 0.3692], ["C", 0.1667, 0.6667, 0.3557], ["C", 0.3333, 0.0, 0.3557], ["C", 0.1667, 0.1667, 0.3557], ["C", 0.3333, 0.5, 0.3557], ["C", 0.5, 0.8333, 0.3557], ["C", 0.5, 0.3333, 0.3557], ["C", 0.6667, 0.6667, 0.3557], ["C", 0.8333, 0.0, 0.3557], ["C", 0.6667, 0.1667, 0.3557], ["C", 0.8333, 0.5, 0.3557], ["C", 0.0, 0.8333, 0.3557], ["C", 0.0, 0.3333, 0.3557], ["H", 0.1667, 0.6667, 0.3329], ["H", 0.3333, 0.0, 0.3329], ["H", 0.1667, 0.1667, 0.3329], ["H", 0.3333, 0.5, 0.3329], ["H", 0.5, 0.8333, 0.3329], ["H", 0.5, 0.3333, 0.3329], ["H", 0.6667, 0.6667, 0.3329], ["H", 0.8333, 0.0, 0.3329], ["H", 0.6667, 0.1667, 0.3329], ["H", 0.8333, 0.5, 0.3329], ["H", 0.0, 0.8333, 0.3329], ["H", 0.0, 0.3333, 0.3329], ["Si", 0.9975, 0.5116, 0.0003], ["Si", 0.1714, 0.843, 0.0003], ["Si", 0.0051, 0.0123, 0.9992], ["Si", 0.1658, 0.3447, 0.0003], ["Si", 0.3333, 0.6743, 0.998], ["Si", 0.3355, 0.1758, 0.0019], ["Si", 0.5026, 0.5062, 0.0004], ["Si", 0.6688, 0.8345, 0.0008], ["Si", 0.5093, 0.0051, 0.9983], ["Si", 0.6629, 0.3399, 0.9995], ["Si", 0.8346, 0.6737, 0.0012], ["Si", 0.8363, 0.1717, 0.9989], ["C", 0.1685, 0.6746, 0.0137], ["C", 0.3406, 0.0065, 0.0126], ["C", 0.1675, 0.1763, 0.0141], ["C", 0.3349, 0.5084, 0.0124], ["C", 0.5014, 0.8371, 0.0125], ["C", 0.5003, 0.3398, 0.0148], ["C", 0.668, 0.6712, 0.0145], ["C", 0.8357, 0.0058, 0.0127], ["C", 0.6705, 0.1729, 0.012], ["C", 0.8308, 0.5048, 0.0138], ["C", 0.004, 0.8431, 0.013], ["C", 0.997, 0.3405, 0.0132], ["Si", 0.1673, 0.6681, 0.0536], ["Si", 0.3351, 0.0005, 0.0534], ["Si", 0.1666, 0.1685, 0.0539], ["Si", 0.3335, 0.5015, 0.0532], ["Si", 0.4995, 0.8336, 0.0532], ["Si", 0.5002, 0.3346, 0.0542], ["Si", 0.6667, 0.6671, 0.0541], ["Si", 0.8341, 0.0013, 0.0534], ["Si", 0.6675, 0.1676, 0.0531], ["Si", 0.8328, 0.5004, 0.0537], ["Si", 0.001, 0.8353, 0.0535], ["Si", 0.9988, 0.3342, 0.0535], ["C", 0.1667, 0.5, 0.0669], ["C", 0.3333, 0.8333, 0.0669], ["C", 0.1667, 1.0, 0.0669], ["C", 0.3333, 0.3333, 0.0669], ["C", 0.5, 0.6667, 0.0669], ["C", 0.5, 0.1667, 0.0669], ["C", 0.6667, 0.5, 0.0669], ["C", 0.8333, 0.8333, 0.0669], ["C", 0.6667, 1.0, 0.0669], ["C", 0.8333, 0.3333, 0.0669], ["C", 0.0, 0.6667, 0.0669], ["C", 0.0, 0.1667, 0.0669], ["Si", 0.1667, 0.5, 0.1073], ["Si", 0.3333, 0.8333, 0.1073], ["Si", 0.1667, 1.0, 0.1073], ["Si", 0.3333, 0.3333, 0.1073], ["Si", 0.5, 0.6667, 0.1073], ["Si", 0.5, 0.1667, 0.1073], ["Si", 0.6667, 0.5, 0.1073], ["Si", 0.8333, 0.8333, 0.1073], ["Si", 0.6667, 1.0, 0.1073], ["Si", 0.8333, 0.3333, 0.1073], ["Si", 0.0, 0.6667, 0.1073], ["Si", 0.0, 0.1667, 0.1073], ["C", 0.1667, 0.6667, 0.1207], ["C", 0.3333, 0.0, 0.1207], ["C", 0.1667, 0.1667, 0.1207], ["C", 0.3333, 0.5, 0.1207], ["C", 0.5, 0.8333, 0.1207], ["C", 0.5, 0.3333, 0.1207], ["C", 0.6667, 0.6667, 0.1207], ["C", 0.8333, 0.0, 0.1207], ["C", 0.6667, 0.1667, 0.1207], ["C", 0.8333, 0.5, 0.1207], ["C", 0.0, 0.8333, 0.1207], ["C", 0.0, 0.3333, 0.1207], ["Si", 0.1667, 0.6667, 0.1609], ["Si", 0.3333, 0.0, 0.1609], ["Si", 0.1667, 0.1667, 0.1609], ["Si", 0.3333, 0.5, 0.1609], ["Si", 0.5, 0.8333, 0.1609], ["Si", 0.5, 0.3333, 0.1609], ["Si", 0.6667, 0.6667, 0.1609], ["Si", 0.8333, 0.0, 0.1609], ["Si", 0.6667, 0.1667, 0.1609], ["Si", 0.8333, 0.5, 0.1609], ["Si", 0.0, 0.8333, 0.1609], ["Si", 0.0, 0.3333, 0.1609], ["C", 1.0, 0.5, 0.1742], ["C", 0.1667, 0.8333, 0.1742], ["C", 0.0, 0.0, 0.1742], ["C", 0.1667, 0.3333, 0.1742], ["C", 0.3333, 0.6667, 0.1742], ["C", 0.3333, 0.1667, 0.1742], ["C", 0.5, 0.5, 0.1742], ["C", 0.6667, 0.8333, 0.1742], ["C", 0.5, 1.0, 0.1742], ["C", 0.6667, 0.3333, 0.1742], ["C", 0.8333, 0.6667, 0.1742], ["C", 0.8333, 0.1667, 0.1742], ["Si", 1.0, 0.5, 0.2145], ["Si", 0.1667, 0.8333, 0.2145], ["Si", 0.0, 0.0, 0.2145], ["Si", 0.1667, 0.3333, 0.2145], ["Si", 0.3333, 0.6667, 0.2145], ["Si", 0.3333, 0.1667, 0.2145], ["Si", 0.5, 0.5, 0.2145], ["Si", 0.6667, 0.8333, 0.2145], ["Si", 0.5, 1.0, 0.2145], ["Si", 0.6667, 0.3333, 0.2145], ["Si", 0.8333, 0.6667, 0.2145], ["Si", 0.8333, 0.1667, 0.2145], ["C", 0.1667, 0.6667, 0.2279], ["C", 0.3333, 0.0, 0.2279], ["C", 0.1667, 0.1667, 0.2279], ["C", 0.3333, 0.5, 0.2279], ["C", 0.5, 0.8333, 0.2279], ["C", 0.5, 0.3333, 0.2279], ["C", 0.6667, 0.6667, 0.2279], ["C", 0.8333, 0.0, 0.2279], ["C", 0.6667, 0.1667, 0.2279], ["C", 0.8333, 0.5, 0.2279], ["C", 0.0, 0.8333, 0.2279], ["C", 0.0, 0.3333, 0.2279], ["H", 0.1667, 0.6667, 0.2507], ["H", 0.3333, 0.0, 0.2507], ["H", 0.1667, 0.1667, 0.2507], ["H", 0.3333, 0.5, 0.2507], ["H", 0.5, 0.8333, 0.2507], ["H", 0.5, 0.3333, 0.2507], ["H", 0.6667, 0.6667, 0.2507], ["H", 0.8333, 0.0, 0.2507], ["H", 0.6667, 0.1667, 0.2507], ["H", 0.8333, 0.5, 0.2507], ["H", 0.0, 0.8333, 0.2507], ["H", 0.0, 0.3333, 0.2507], ["N", 0.2604, 0.2504, 0.8579], ["N", 0.673, 0.8211, 0.964], ["Si", 0.544, 0.2712, 0.8922], ["N", 0.2572, 0.6816, 0.7123], ["N", 0.6576, 0.129, 0.6687], ["N", 0.5479, 0.0193, 0.7863], ["Al", 0.9351, 0.2635, 0.7773], ["N", 0.0512, 0.7276, 0.8109], ["N", 0.673, 0.6802, 0.9149], ["Al", 0.671, 0.2012, 0.9455], ["N", 0.3108, 0.6745, 0.9609], ["N", 0.9842, 0.6305, 0.6656], ["Si", 0.8346, 0.6523, 0.6602], ["N", 0.2835, 0.0213, 0.8182], ["N", 0.3342, 0.1811, 0.9656], ["N", 0.422, 0.6704, 0.7684], ["N", 0.1896, 0.1137, 0.7223], ["Si", 0.1445, 0.2297, 0.7414], ["N", 0.0072, 0.5407, 0.9637], ["N", 0.2927, 0.5058, 0.6693], ["Si", 0.9789, 0.3342, 0.6338], ["Si", 0.9067, 0.5878, 0.829], ["N", 0.3451, 0.8586, 0.9023], ["N", 0.5467, 0.2818, 0.7667], ["Si", 0.8291, 0.9908, 0.7386], ["Al", 0.1797, 0.57, 0.8347], ["N", 0.9798, 0.4759, 0.8328], ["Si", 0.4437, 0.8748, 0.8678], ["N", 0.9761, 0.1331, 0.7561], ["Si", 0.3175, 0.2221, 0.6945], ["N", 0.8894, 0.8677, 0.7246], ["N", 0.8966, 0.2541, 0.8759], ["N", 0.7285, 0.7784, 0.8641], ["Si", 0.6874, 0.9694, 0.9475], ["N", 0.8308, 0.1493, 0.9587], ["Si", 0.6503, 0.1508, 0.6335], ["Si", 0.2876, 0.863, 0.7249], ["N", 0.7132, 0.5643, 0.6872], ["Si", 0.7457, 0.7389, 0.7006], ["Si", 0.2758, 0.9738, 0.892], ["N", 0.7042, 0.9715, 0.9108], ["N", 0.2065, 0.4684, 0.8674], ["Si", 0.3417, 0.1598, 0.8431], ["N", 0.8231, 0.2, 0.6188], ["N", 0.1341, 0.5126, 0.9146], ["N", 0.5028, 0.8346, 0.6712], ["Si", 0.6932, 0.4797, 0.7783], ["N", 0.6327, 0.4177, 0.871], ["Al", 0.668, 0.0301, 0.8216], ["Si", 0.5751, 0.689, 0.7504], ["Si", 0.0564, 0.6629, 0.6328], ["Si", 0.1922, 0.854, 0.8318], ["N", 0.246, 0.467, 0.8146], ["N", 0.4656, 0.2675, 0.6703], ["N", 0.406, 0.1195, 0.8741], ["N", 0.6772, 0.8429, 0.6211], ["N", 0.5876, 0.5414, 0.7627], ["Si", 0.4671, 0.2993, 0.6348], ["Si", 0.9062, 0.3023, 0.841], ["N", 0.1386, 0.3587, 0.9641], ["N", 0.6525, 0.208, 0.9076], ["N", 0.4708, 0.9881, 0.7218], ["Si", 0.5164, 0.8338, 0.635], ["N", 0.5771, 0.697, 0.7136], ["Si", 0.28, 0.4958, 0.7796], ["Si", 0.0723, 0.3586, 0.8932], ["Al", 0.2849, 0.6352, 0.8914], ["N", 0.6148, 0.2883, 0.6209], ["N", 0.5254, 0.5077, 0.9639], ["N", 0.7581, 0.0622, 0.7106], ["N", 0.1696, 0.8176, 0.6198], ["Si", 0.5408, 0.8464, 0.7834], ["Si", 0.6011, 0.381, 0.695], ["N", 0.1448, 0.886, 0.8662], ["N", 0.088, 0.23, 0.9123], ["N", 0.8862, 0.6397, 0.8613], ["Si", 0.1509, 0.161, 0.6352], ["N", 0.0148, 0.4987, 0.6192], ["Si", 0.0853, 0.6701, 0.6961], ["Si", 0.6768, 0.6671, 0.9503], ["Si", 0.1506, 0.5199, 0.9502], ["Si", 0.1441, 0.3471, 0.6817], ["N", 0.4801, 0.7377, 0.8773], ["N", 0.5216, 0.9866, 0.6195], ["Si", 0.8351, 0.8574, 0.6344], ["N", 0.6084, 0.0285, 0.8593], ["Si", 0.5772, 0.7169, 0.844], ["N", 0.6351, 0.3263, 0.9635], ["Si", 0.582, 0.9844, 0.6934], ["N", 0.7365, 0.5157, 0.8136], ["N", 0.118, 0.4783, 0.7669], ["N", 0.1558, 0.8543, 0.6994], ["N", 0.8403, 0.6881, 0.6233], ["N", 0.8362, 0.6785, 0.9646], ["Al", 0.4122, 0.6677, 0.6925], ["N", 0.374, 0.6686, 0.6198], ["N", 0.8525, 0.5523, 0.7601], ["N", 0.4952, 0.5313, 0.8401], ["N", 0.1625, 0.8556, 0.7512], ["N", 0.9836, 0.703, 0.9154], ["Si", 0.5896, 0.4348, 0.8371], ["N", 0.971, 0.3127, 0.6703], ["Si", 0.8386, 0.4209, 0.7365], ["N", 0.9972, 0.5245, 0.7182], ["N", 0.1697, 0.8582, 0.9619], ["N", 0.6828, 0.8716, 0.7603], ["Al", 0.3491, 0.8497, 0.9437], ["N", 0.7219, 0.3267, 0.7076], ["Si", 0.0278, 0.195, 0.9468], ["N", 0.1478, 0.3305, 0.6215], ["Al", 0.6067, 0.141, 0.7508], ["N", 0.4486, 0.3169, 0.9154], ["Al", 0.253, 0.2188, 0.8991], ["N", 0.5361, 0.9969, 0.9594], ["N", 0.2015, 0.036, 0.9153], ["Si", 0.081, 0.9227, 0.7246], ["N", 0.4655, 0.4608, 0.623], ["N", 0.4534, 0.3492, 0.7166], ["Al", 0.0369, 0.6965, 0.7725], ["Si", 0.011, 0.747, 0.8829], ["N", 0.3029, 0.1681, 0.6203], ["N", 0.2942, 0.7725, 0.8442], ["Si", 0.4846, 0.3356, 0.9504], ["N", 0.8341, 0.8135, 0.6687], ["Al", 0.7266, 0.6111, 0.8824], ["N", 0.9932, 0.0118, 0.6217], ["Si", 0.7182, 0.118, 0.8882], ["N", 0.8509, 0.1869, 0.8143], ["N", 0.4835, 0.2737, 0.8228], ["Si", 0.8019, 0.2257, 0.6908], ["Si", 0.3061, 0.4175, 0.8442], ["Al", 0.4546, 0.1328, 0.7972], ["N", 0.5861, 0.8294, 0.8175], ["Si", 0.4542, 0.3684, 0.7528], ["Si", 0.6561, 0.8031, 0.8944], ["N", 0.8023, 0.2725, 0.7555], ["N", 0.1816, 0.2119, 0.6704], ["Si", 0.1839, 0.0308, 0.9503], ["N", 0.2899, 0.3469, 0.7637], ["Si", 0.9877, 0.6847, 0.9495], ["Si", 0.138, 0.5093, 0.7311], ["N", 0.1483, 0.3624, 0.7175], ["N", 0.0337, 0.0462, 0.962], ["Si", 0.3331, 0.5023, 0.6346]]}, "structure_after_r2scan": {"lattice_angstrom": [[9.228, 5.328, 0.0], [-9.228, 5.328, 0.0], [0.0, 0.0, 46.951]], "sites_fractional": [["Si", 0.0037, 0.4976, 0.5822], ["Si", 0.1685, 0.8292, 0.5846], ["Si", 0.9984, 0.9988, 0.5837], ["Si", 0.1625, 0.3296, 0.5822], ["Si", 0.3386, 0.6654, 0.5834], ["Si", 0.3262, 0.1596, 0.5834], ["Si", 0.4963, 0.4922, 0.5852], ["Si", 0.6682, 0.8321, 0.5839], ["Si", 0.4996, 0.9934, 0.5833], ["Si", 0.6589, 0.3235, 0.5841], ["Si", 0.8334, 0.6643, 0.5861], ["Si", 0.8294, 0.1669, 0.5826], ["C", 0.1698, 0.6642, 0.5696], ["C", 0.3333, 0.9971, 0.5708], ["C", 0.163, 0.1635, 0.5698], ["C", 0.3318, 0.4951, 0.5705], ["C", 0.5014, 0.8301, 0.5695], ["C", 0.4964, 0.3288, 0.5704], ["C", 0.665, 0.6617, 0.5719], ["C", 0.8326, 0.9994, 0.5703], ["C", 0.6629, 0.1625, 0.5692], ["C", 0.8312, 0.4957, 0.5724], ["C", 0.999, 0.8311, 0.5712], ["C", 0.9986, 0.33, 0.5691], ["Si", 0.1677, 0.6665, 0.5299], ["Si", 0.3335, 0.9995, 0.5304], ["Si", 0.1657, 0.1658, 0.5297], ["Si", 0.3331, 0.4992, 0.5301], ["Si", 0.5002, 0.8328, 0.5298], ["Si", 0.4995, 0.3327, 0.5302], ["Si", 0.6662, 0.6654, 0.5308], ["Si", 0.833, 0.9997, 0.5301], ["Si", 0.6656, 0.1658, 0.5297], ["Si", 0.8325, 0.4996, 0.5308], ["Si", 0.9995, 0.8327, 0.5307], ["Si", 0.9999, 0.3328, 0.5294], ["C", 0.1667, 0.5, 0.5168], ["C", 0.3333, 0.8333, 0.5168], ["C", 0.1667, 1.0, 0.5168], ["C", 0.3333, 0.3333, 0.5168], ["C", 0.5, 0.6667, 0.5168], ["C", 0.5, 0.1667, 0.5168], ["C", 0.6667, 0.5, 0.5168], ["C", 0.8333, 0.8333, 0.5168], ["C", 0.6667, 1.0, 0.5168], ["C", 0.8333, 0.3333, 0.5168], ["C", 0.0, 0.6667, 0.5168], ["C", 0.0, 0.1667, 0.5168], ["Si", 0.1667, 0.5, 0.4764], ["Si", 0.3333, 0.8333, 0.4764], ["Si", 0.1667, 1.0, 0.4764], ["Si", 0.3333, 0.3333, 0.4764], ["Si", 0.5, 0.6667, 0.4764], ["Si", 0.5, 0.1667, 0.4764], ["Si", 0.6667, 0.5, 0.4764], ["Si", 0.8333, 0.8333, 0.4764], ["Si", 0.6667, 1.0, 0.4764], ["Si", 0.8333, 0.3333, 0.4764], ["Si", 0.0, 0.6667, 0.4764], ["Si", 0.0, 0.1667, 0.4764], ["C", 0.1667, 0.6667, 0.463], ["C", 0.3333, 0.0, 0.463], ["C", 0.1667, 0.1667, 0.463], ["C", 0.3333, 0.5, 0.463], ["C", 0.5, 0.8333, 0.463], ["C", 0.5, 0.3333, 0.463], ["C", 0.6667, 0.6667, 0.463], ["C", 0.8333, 0.0, 0.463], ["C", 0.6667, 0.1667, 0.463], ["C", 0.8333, 0.5, 0.463], ["C", 0.0, 0.8333, 0.463], ["C", 0.0, 0.3333, 0.463], ["Si", 0.1667, 0.6667, 0.4228], ["Si", 0.3333, 0.0, 0.4228], ["Si", 0.1667, 0.1667, 0.4228], ["Si", 0.3333, 0.5, 0.4228], ["Si", 0.5, 0.8333, 0.4228], ["Si", 0.5, 0.3333, 0.4228], ["Si", 0.6667, 0.6667, 0.4228], ["Si", 0.8333, 0.0, 0.4228], ["Si", 0.6667, 0.1667, 0.4228], ["Si", 0.8333, 0.5, 0.4228], ["Si", 0.0, 0.8333, 0.4228], ["Si", 0.0, 0.3333, 0.4228], ["C", 1.0, 0.5, 0.4095], ["C", 0.1667, 0.8333, 0.4095], ["C", 0.0, 0.0, 0.4095], ["C", 0.1667, 0.3333, 0.4095], ["C", 0.3333, 0.6667, 0.4095], ["C", 0.3333, 0.1667, 0.4095], ["C", 0.5, 0.5, 0.4095], ["C", 0.6667, 0.8333, 0.4095], ["C", 0.5, 1.0, 0.4095], ["C", 0.6667, 0.3333, 0.4095], ["C", 0.8333, 0.6667, 0.4095], ["C", 0.8333, 0.1667, 0.4095], ["Si", 1.0, 0.5, 0.3692], ["Si", 0.1667, 0.8333, 0.3692], ["Si", 0.0, 0.0, 0.3692], ["Si", 0.1667, 0.3333, 0.3692], ["Si", 0.3333, 0.6667, 0.3692], ["Si", 0.3333, 0.1667, 0.3692], ["Si", 0.5, 0.5, 0.3692], ["Si", 0.6667, 0.8333, 0.3692], ["Si", 0.5, 1.0, 0.3692], ["Si", 0.6667, 0.3333, 0.3692], ["Si", 0.8333, 0.6667, 0.3692], ["Si", 0.8333, 0.1667, 0.3692], ["C", 0.1667, 0.6667, 0.3557], ["C", 0.3333, 0.0, 0.3557], ["C", 0.1667, 0.1667, 0.3557], ["C", 0.3333, 0.5, 0.3557], ["C", 0.5, 0.8333, 0.3557], ["C", 0.5, 0.3333, 0.3557], ["C", 0.6667, 0.6667, 0.3557], ["C", 0.8333, 0.0, 0.3557], ["C", 0.6667, 0.1667, 0.3557], ["C", 0.8333, 0.5, 0.3557], ["C", 0.0, 0.8333, 0.3557], ["C", 0.0, 0.3333, 0.3557], ["H", 0.1667, 0.6667, 0.3329], ["H", 0.3333, 0.0, 0.3329], ["H", 0.1667, 0.1667, 0.3329], ["H", 0.3333, 0.5, 0.3329], ["H", 0.5, 0.8333, 0.3329], ["H", 0.5, 0.3333, 0.3329], ["H", 0.6667, 0.6667, 0.3329], ["H", 0.8333, 0.0, 0.3329], ["H", 0.6667, 0.1667, 0.3329], ["H", 0.8333, 0.5, 0.3329], ["H", 0.0, 0.8333, 0.3329], ["H", 0.0, 0.3333, 0.3329], ["Si", 0.9973, 0.5079, 0.0002], ["Si", 0.1703, 0.8386, 0.0003], ["Si", 0.0048, 0.008, 0.9991], ["Si", 0.165, 0.3407, 0.0002], ["Si", 0.3324, 0.67, 0.9982], ["Si", 0.3347, 0.1719, 0.0017], ["Si", 0.502, 0.5015, 0.0003], ["Si", 0.6677, 0.8298, 0.0008], ["Si", 0.5089, 0.001, 0.9983], ["Si", 0.6626, 0.3356, 0.9995], ["Si", 0.8341, 0.6697, 0.0013], ["Si", 0.836, 0.1674, 0.9989], ["C", 0.1681, 0.671, 0.0138], ["C", 0.3398, 0.0031, 0.0125], ["C", 0.1669, 0.1727, 0.0141], ["C", 0.3347, 0.5046, 0.0124], ["C", 0.5011, 0.8337, 0.0126], ["C", 0.4998, 0.3359, 0.0148], ["C", 0.6673, 0.6673, 0.0145], ["C", 0.8349, 0.0016, 0.0127], ["C", 0.6703, 0.1692, 0.012], ["C", 0.8305, 0.5012, 0.0138], ["C", 0.0034, 0.8394, 0.0131], ["C", 0.9966, 0.337, 0.0132], ["Si", 0.1671, 0.6676, 0.0536], ["Si", 0.3351, 0.9999, 0.0533], ["Si", 0.1665, 0.168, 0.0538], ["Si", 0.3335, 0.5008, 0.0531], ["Si", 0.4993, 0.8329, 0.0532], ["Si", 0.5, 0.3339, 0.0541], ["Si", 0.6665, 0.6664, 0.0541], ["Si", 0.8341, 0.0006, 0.0533], ["Si", 0.6675, 0.167, 0.0531], ["Si", 0.8326, 0.4997, 0.0537], ["Si", 0.0008, 0.8347, 0.0535], ["Si", 0.9984, 0.3335, 0.0534], ["C", 0.1667, 0.5, 0.0669], ["C", 0.3333, 0.8333, 0.0669], ["C", 0.1667, 1.0, 0.0669], ["C", 0.3333, 0.3333, 0.0669], ["C", 0.5, 0.6667, 0.0669], ["C", 0.5, 0.1667, 0.0669], ["C", 0.6667, 0.5, 0.0669], ["C", 0.8333, 0.8333, 0.0669], ["C", 0.6667, 1.0, 0.0669], ["C", 0.8333, 0.3333, 0.0669], ["C", 0.0, 0.6667, 0.0669], ["C", 0.0, 0.1667, 0.0669], ["Si", 0.1667, 0.5, 0.1073], ["Si", 0.3333, 0.8333, 0.1073], ["Si", 0.1667, 1.0, 0.1073], ["Si", 0.3333, 0.3333, 0.1073], ["Si", 0.5, 0.6667, 0.1073], ["Si", 0.5, 0.1667, 0.1073], ["Si", 0.6667, 0.5, 0.1073], ["Si", 0.8333, 0.8333, 0.1073], ["Si", 0.6667, 1.0, 0.1073], ["Si", 0.8333, 0.3333, 0.1073], ["Si", 0.0, 0.6667, 0.1073], ["Si", 0.0, 0.1667, 0.1073], ["C", 0.1667, 0.6667, 0.1207], ["C", 0.3333, 0.0, 0.1207], ["C", 0.1667, 0.1667, 0.1207], ["C", 0.3333, 0.5, 0.1207], ["C", 0.5, 0.8333, 0.1207], ["C", 0.5, 0.3333, 0.1207], ["C", 0.6667, 0.6667, 0.1207], ["C", 0.8333, 0.0, 0.1207], ["C", 0.6667, 0.1667, 0.1207], ["C", 0.8333, 0.5, 0.1207], ["C", 0.0, 0.8333, 0.1207], ["C", 0.0, 0.3333, 0.1207], ["Si", 0.1667, 0.6667, 0.1609], ["Si", 0.3333, 0.0, 0.1609], ["Si", 0.1667, 0.1667, 0.1609], ["Si", 0.3333, 0.5, 0.1609], ["Si", 0.5, 0.8333, 0.1609], ["Si", 0.5, 0.3333, 0.1609], ["Si", 0.6667, 0.6667, 0.1609], ["Si", 0.8333, 0.0, 0.1609], ["Si", 0.6667, 0.1667, 0.1609], ["Si", 0.8333, 0.5, 0.1609], ["Si", 0.0, 0.8333, 0.1609], ["Si", 0.0, 0.3333, 0.1609], ["C", 1.0, 0.5, 0.1742], ["C", 0.1667, 0.8333, 0.1742], ["C", 0.0, 0.0, 0.1742], ["C", 0.1667, 0.3333, 0.1742], ["C", 0.3333, 0.6667, 0.1742], ["C", 0.3333, 0.1667, 0.1742], ["C", 0.5, 0.5, 0.1742], ["C", 0.6667, 0.8333, 0.1742], ["C", 0.5, 1.0, 0.1742], ["C", 0.6667, 0.3333, 0.1742], ["C", 0.8333, 0.6667, 0.1742], ["C", 0.8333, 0.1667, 0.1742], ["Si", 1.0, 0.5, 0.2145], ["Si", 0.1667, 0.8333, 0.2145], ["Si", 0.0, 0.0, 0.2145], ["Si", 0.1667, 0.3333, 0.2145], ["Si", 0.3333, 0.6667, 0.2145], ["Si", 0.3333, 0.1667, 0.2145], ["Si", 0.5, 0.5, 0.2145], ["Si", 0.6667, 0.8333, 0.2145], ["Si", 0.5, 1.0, 0.2145], ["Si", 0.6667, 0.3333, 0.2145], ["Si", 0.8333, 0.6667, 0.2145], ["Si", 0.8333, 0.1667, 0.2145], ["C", 0.1667, 0.6667, 0.2279], ["C", 0.3333, 0.0, 0.2279], ["C", 0.1667, 0.1667, 0.2279], ["C", 0.3333, 0.5, 0.2279], ["C", 0.5, 0.8333, 0.2279], ["C", 0.5, 0.3333, 0.2279], ["C", 0.6667, 0.6667, 0.2279], ["C", 0.8333, 0.0, 0.2279], ["C", 0.6667, 0.1667, 0.2279], ["C", 0.8333, 0.5, 0.2279], ["C", 0.0, 0.8333, 0.2279], ["C", 0.0, 0.3333, 0.2279], ["H", 0.1667, 0.6667, 0.2507], ["H", 0.3333, 0.0, 0.2507], ["H", 0.1667, 0.1667, 0.2507], ["H", 0.3333, 0.5, 0.2507], ["H", 0.5, 0.8333, 0.2507], ["H", 0.5, 0.3333, 0.2507], ["H", 0.6667, 0.6667, 0.2507], ["H", 0.8333, 0.0, 0.2507], ["H", 0.6667, 0.1667, 0.2507], ["H", 0.8333, 0.5, 0.2507], ["H", 0.0, 0.8333, 0.2507], ["H", 0.0, 0.3333, 0.2507], ["N", 0.2657, 0.2396, 0.8578], ["N", 0.6718, 0.8142, 0.964], ["Si", 0.5488, 0.2616, 0.8922], ["N", 0.2652, 0.6751, 0.7134], ["N", 0.6653, 0.1233, 0.6685], ["N", 0.5539, 0.0086, 0.7865], ["Al", 0.9431, 0.2563, 0.7767], ["N", 0.0537, 0.7212, 0.8109], ["N", 0.6733, 0.6698, 0.915], ["Al", 0.6719, 0.194, 0.9455], ["N", 0.3106, 0.6688, 0.9611], ["N", 0.9915, 0.6271, 0.6654], ["Si", 0.8426, 0.6511, 0.6597], ["N", 0.2911, 0.0109, 0.8182], ["N", 0.333, 0.1756, 0.9654], ["N", 0.4283, 0.6593, 0.7686], ["N", 0.1956, 0.1066, 0.7214], ["Si", 0.1513, 0.2214, 0.7411], ["N", 0.0082, 0.537, 0.9635], ["N", 0.2975, 0.5022, 0.6692], ["Si", 0.9846, 0.3306, 0.6339], ["Si", 0.9131, 0.5774, 0.829], ["N", 0.3484, 0.8476, 0.9022], ["N", 0.5544, 0.2726, 0.767], ["Si", 0.8355, 0.9822, 0.7382], ["Al", 0.1881, 0.5605, 0.8347], ["N", 0.989, 0.468, 0.8327], ["Si", 0.4491, 0.8662, 0.8673], ["N", 0.9823, 0.1239, 0.7556], ["Si", 0.3247, 0.2168, 0.6942], ["N", 0.896, 0.8586, 0.7244], ["N", 0.902, 0.246, 0.8755], ["N", 0.7347, 0.7682, 0.8644], ["Si", 0.6885, 0.9624, 0.9472], ["N", 0.831, 0.1425, 0.9587], ["Si", 0.6546, 0.1488, 0.6336], ["Si", 0.2948, 0.8553, 0.7252], ["N", 0.7205, 0.5594, 0.6866], ["Si", 0.7511, 0.7317, 0.7005], ["Si", 0.2793, 0.9633, 0.8919], ["N", 0.708, 0.963, 0.9106], ["N", 0.2144, 0.4595, 0.8677], ["Si", 0.3473, 0.1493, 0.8432], ["N", 0.8274, 0.2, 0.6187], ["N", 0.1372, 0.5058, 0.9142], ["N", 0.5069, 0.8293, 0.6712], ["Si", 0.6988, 0.4692, 0.7783], ["N", 0.6385, 0.408, 0.8712], ["Al", 0.6752, 0.0214, 0.8216], ["Si", 0.5804, 0.6781, 0.7501], ["Si", 0.0727, 0.6604, 0.6336], ["Si", 0.1966, 0.8438, 0.8318], ["N", 0.2534, 0.456, 0.8148], ["N", 0.4721, 0.2648, 0.6698], ["N", 0.411, 0.1085, 0.8742], ["N", 0.6806, 0.8417, 0.6212], ["N", 0.5935, 0.5313, 0.7627], ["Si", 0.4716, 0.2974, 0.6345], ["Si", 0.9136, 0.2939, 0.8405], ["N", 0.1369, 0.3532, 0.964], ["N", 0.657, 0.1987, 0.9076], ["N", 0.4787, 0.9811, 0.7221], ["Si", 0.5204, 0.8315, 0.6351], ["N", 0.5818, 0.6875, 0.7133], ["Si", 0.2863, 0.4826, 0.7798], ["Si", 0.0773, 0.3513, 0.893], ["Al", 0.2899, 0.6278, 0.8913], ["N", 0.6184, 0.2856, 0.6207], ["N", 0.5263, 0.5006, 0.964], ["N", 0.7652, 0.054, 0.71], ["N", 0.1728, 0.8164, 0.6199], ["Si", 0.5485, 0.8361, 0.7834], ["Si", 0.6087, 0.3757, 0.6947], ["N", 0.1493, 0.8756, 0.8661], ["N", 0.093, 0.2231, 0.9123], ["N", 0.8906, 0.6268, 0.8614], ["Si", 0.1553, 0.1578, 0.6351], ["N", 0.0234, 0.4963, 0.6193], ["Si", 0.0919, 0.6618, 0.6965], ["Si", 0.6765, 0.6603, 0.9503], ["Si", 0.1505, 0.5143, 0.9499], ["Si", 0.1509, 0.3423, 0.6817], ["N", 0.4854, 0.7291, 0.877], ["N", 0.5257, 0.9846, 0.6196], ["Si", 0.8378, 0.8544, 0.6346], ["N", 0.6144, 0.0197, 0.8591], ["Si", 0.5842, 0.7068, 0.844], ["N", 0.6345, 0.3183, 0.9635], ["Si", 0.5885, 0.9791, 0.6933], ["N", 0.7428, 0.5039, 0.8136], ["N", 0.1233, 0.4605, 0.767], ["N", 0.1647, 0.8464, 0.6993], ["N", 0.84, 0.6883, 0.6233], ["N", 0.836, 0.6735, 0.9647], ["Al", 0.4175, 0.6622, 0.6926], ["N", 0.3774, 0.6663, 0.6198], ["N", 0.858, 0.5442, 0.7599], ["N", 0.5018, 0.5215, 0.8401], ["N", 0.1686, 0.8518, 0.7512], ["N", 0.981, 0.6974, 0.9153], ["Si", 0.596, 0.4246, 0.8372], ["N", 0.9776, 0.3069, 0.6703], ["Si", 0.8455, 0.4134, 0.7363], ["N", 0.0053, 0.5157, 0.7183], ["N", 0.1675, 0.852, 0.9619], ["N", 0.6886, 0.8611, 0.7598], ["Al", 0.3511, 0.843, 0.9435], ["N", 0.7302, 0.3224, 0.7069], ["Si", 0.0294, 0.1889, 0.9466], ["N", 0.152, 0.3276, 0.6214], ["Al", 0.6134, 0.1302, 0.7513], ["N", 0.4512, 0.3061, 0.9153], ["Al", 0.257, 0.2095, 0.8986], ["N", 0.5373, 0.991, 0.9594], ["N", 0.2046, 0.0267, 0.915], ["Si", 0.0889, 0.917, 0.724], ["N", 0.4686, 0.4583, 0.6227], ["N", 0.4611, 0.3404, 0.7166], ["Al", 0.0342, 0.6999, 0.7725], ["Si", 0.0141, 0.7373, 0.8826], ["N", 0.3071, 0.1668, 0.62], ["N", 0.2992, 0.7628, 0.844], ["Si", 0.4852, 0.3284, 0.9502], ["N", 0.8382, 0.81, 0.6688], ["Al", 0.732, 0.6013, 0.8831], ["N", 0.9965, 0.0102, 0.6217], ["Si", 0.7234, 0.1098, 0.8879], ["N", 0.8575, 0.1786, 0.8138], ["N", 0.4902, 0.2631, 0.8231], ["Si", 0.8085, 0.2196, 0.6909], ["Si", 0.3132, 0.4073, 0.8444], ["Al", 0.4616, 0.1227, 0.7975], ["N", 0.5941, 0.8204, 0.8175], ["Si", 0.4612, 0.3575, 0.7528], ["Si", 0.6604, 0.794, 0.8943], ["N", 0.8099, 0.2631, 0.7544], ["N", 0.1894, 0.2088, 0.6701], ["Si", 0.1842, 0.0242, 0.9499], ["N", 0.2968, 0.3348, 0.7637], ["Si", 0.9871, 0.6801, 0.9494], ["Si", 0.1456, 0.5007, 0.7318], ["N", 0.1586, 0.3564, 0.7174], ["N", 0.0347, 0.0407, 0.9619], ["Si", 0.3372, 0.4997, 0.6345]]}, "definitions": "The barrier for holes is the channel's valence edge less the insulator's, and that for electrons is the insulator's conduction edge less the channel's. By our own rule, the glass's valence edge passes over one filled level for every 20 anions, which in oxides usually puts it 0.2 to 0.7 eV under the highest, and with nitrogen can put it further. Its conduction edge passes over up to as many empty levels that are spread over fewer than ten atoms.", "run_times": ["r²SCAN and HSE06 on the channel's crystal (8 atoms): 8 s on 16 vCPUs (Intel Xeon).", "melt, quench and vibrations of the glass with PET-MAD, 6 runs (136 atoms): 3,605 to 3,691 s each on 4 vCPUs (AMD EPYC).", "r²SCAN relaxation of the glass in the DFT code, 5 runs (136 atoms): 85 to 642 s each on 16 vCPUs (AMD EPYC, Intel Xeon).", "levels of the glass in the DFT code, once with HSE06 and twice with dielectric-dependent PBE0, 5 runs (136 atoms): 170 to 253 s each on 16 vCPUs (AMD EPYC).", "r²SCAN relaxation of the glass in the DFT code, with no result: 170 s on 16 vCPUs (AMD EPYC).", "melt and quench of the insulator on the channel with PET-MAD, 10 runs (312 atoms): 1,284 to 2,610 s each on 16 vCPUs (AMD EPYC).", "r²SCAN relaxation of the stack in the DFT code, 10 runs (408 atoms): 209 to 476 s each on 16 vCPUs (AMD EPYC, Intel Xeon)."]}